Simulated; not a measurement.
{"material": "amorphous SiO₂/largely crystalline HfO₂ with an oxide layer of 50% Ba and 50% Th", "family": "dipole layers between amorphous silica and largely crystalline hafnia", "design": {"dopant": "Ba", "codopant": "Th", "share": 50}, "added_cations_1e14_per_cm2": {"Ba": 3.63, "Th": 3.63}, "method": "Learned potentials made this structure. NEP89 quenched the two films, and PET-MAD relaxed them, and then, with every mass set to 25 u, melted the middle of the stack at 5000 K, held it at 3200 K for 4.5 ps, cooled it to 1400 K in 9 ps and then to 100 K, and relaxed it. r²SCAN at 500 eV (PAW, Γ point, dipole correction) then relaxed it for up to 12 steps, towards 0.12 eV/Å. Atoms tagged 0 stayed where the potentials put them, and those tagged 2 moved as one body. The undoped stacks' and crystalline oxides' values were calculated beforehand in the DFT code, with the same PAW files. A threshold shift is the vacuum step of a blank, which is the same stack with a layer of HfO₂, less this stack's.", "check_against_measurements": "This method missed its check: for six elements, differences between mean shifts were 0.32 V off, where 0.25 was allowed and predicting no change gives 0.44. That supports a large change's direction, and not its size. The other quantities are unchecked. No measured shift was compared for Ba. No measured shift was compared for Th.", "limits": "There is no silicon channel, gate metal or fixed charge, and the layer was put at the interface by hand. The potentials have no explicit long-range electrostatics. PET-MAD's energies favour large dipoles more than r²SCAN's do, so it probably exaggerates differences between layers. The slab's free faces can set its gap. The melt's height is fixed by an assumed volume for each oxide, which the added thickness mostly repeats.", "note": "This is one small glass. Its step scatters from glass to glass by 0.6 to 1.2 V, depending on the layer, so only the mean of many is a prediction. A state's shares are as the DFT code divides it among the atoms, and another division would give other shares.", "zero_of_the_shifts": "The blank only adds HfO₂ to HfO₂, which should shift nothing, yet its vacuum step lies 0.26 ± 0.05 V from that of the stack with no layer, for an unknown cause. So the zero of these shifts is unsure by about that much, and those from the blank were mostly more negative than the measured ones.", "threshold_shift_of_all_cells_V": {"mean": -1.018, "standard_error": 0.074, "cells": 128, "mean_from_the_stack_with_no_layer": -0.753}, "r2SCAN": {"vacuum_step_hafnia_less_silica_eV": -1.059, "slab_gap_eV": 4.106, "highest_filled_state_shares": {"O": 0.95, "Si": 0.0, "Hf": 0.05, "Th": 0.0, "Ba": 0.0}, "lowest_empty_state_shares": {"O": 0.45, "Si": 0.0, "Hf": 0.52, "Th": 0.01, "Ba": 0.03}, "threshold_shift_V": -0.031, "largest_force_left_eV_per_angstrom": 0.116, "dopants": {"Ba": {"effective_coordination_number": 5.28, "oxygen_bond_angstrom": 2.722, "share_of_its_oxygens_on_Si": 0.2, "share_of_its_oxygens_on_Hf": 0.85}, "Th": {"effective_coordination_number": 5.76, "oxygen_bond_angstrom": 2.324, "share_of_its_oxygens_on_Si": 0.47, "share_of_its_oxygens_on_Hf": 0.58}}, "Si_O_Si_bridges": 44, "oxygens_on_one_Si": 9, "O_O_bonds": 0}, "structure_from_the_learned_potentials": {"cell_angstrom": [10.5, 10.5, 30.0], "elements": "O O O Si O O Si Si O O O O O O Si O O Si Si O O O Si O O Si Si Si Si O O O Si Si O O O O O O O O O Si O Si O O O O O O Si Si Si O Si O Si O Si O O Si O Si Si O O O O O O O Hf Hf O O O Hf O O O Hf O Hf Hf O O O O Hf O Hf O O Hf O Hf O Hf O O Hf O Hf O O O O O O Hf O O O O Hf Hf Hf O O O O O Hf O Hf O O O Hf Hf Hf O O Hf O Hf O O O O O Th Th O O Ba O O Ba O Th O Ba O O O O Ba Th O O", "tags": "01010100010011000111100111110000001010000111001100110011100000001111001121211112211112222111111121111222212212222111221122211112121121122122112111111111111111111111", "positions_angstrom": [[1.491, 1.993, 8.917], [2.235, 4.317, 10.254], [9.067, 2.102, 5.411], [4.987, 8.996, 11.774], [9.126, 8.83, 7.569], [4.551, 0.281, 19.724], [10.117, 4.784, 8.293], [3.852, 3.66, 6.58], [1.049, 8.034, 7.636], [5.115, 8.621, 10.201], [8.272, 7.332, 5.569], [5.706, 0.946, 8.138], [7.168, 2.098, 9.972], [0.312, 10.113, 9.142], [5.2, 6.271, 7.195], [8.322, 10.027, 5.374], [3.523, 3.583, 8.14], [0.59, 1.028, 9.877], [2.025, 5.306, 16.831], [1.693, 8.697, 12.925], [7.627, 7.799, 10.804], [2.605, 4.09, 5.668], [10.39, 8.672, 8.571], [1.105, 0.773, 11.387], [9.292, 6.061, 11.919], [8.417, 1.995, 11.014], [7.797, 9.531, 11.356], [9.759, 4.554, 11.45], [1.323, 4.971, 6.042], [8.034, 4.657, 5.765], [4.728, 7.453, 6.189], [4.507, 6.543, 8.642], [7.152, 0.854, 8.889], [3.943, 8.838, 6.485], [2.683, 7.878, 10.367], [4.949, 4.838, 6.49], [9.988, 4.715, 9.871], [9.481, 3.463, 7.589], [6.614, 1.457, 5.692], [8.233, 0.871, 7.67], [0.058, 4.29, 5.303], [7.489, 10.084, 9.836], [0.921, 4.1, 16.73], [3.93, 7.95, 9.313], [1.112, 4.947, 7.671], [1.286, 8.006, 6.023], [9.7, 1.848, 10.055], [3.73, 2.228, 10.459], [4.82, 10.1, 6.058], [6.773, 6.34, 7.456], [0.578, 4.079, 12.234], [10.146, 7.642, 9.828], [9.26, 3.594, 5.972], [5.319, 1.043, 6.548], [2.761, 2.978, 9.431], [3.297, 4.048, 12.676], [2.079, 4.647, 11.836], [9.29, 6.03, 7.654], [9.034, 8.709, 5.944], [0.013, 8.662, 5.295], [8.076, 6.075, 6.572], [2.578, 8.879, 5.634], [1.52, 6.485, 5.546], [8.101, 0.973, 6.047], [6.483, 9.345, 12.38], [2.587, 7.696, 12.017], [9.162, 7.472, 11.095], [9.3, 8.893, 11.994], [3.565, 8.89, 8.064], [4.25, 2.17, 6.152], [8.561, 3.476, 11.748], [8.357, 0.659, 11.971], [6.862, 5.297, 23.999], [7.526, 4.951, 18.571], [4.15, 5.534, 24.099], [3.222, 2.002, 19.759], [0.835, 0.5, 16.308], [9.258, 10.085, 14.977], [7.041, 3.894, 20.73], [4.266, 1.631, 24.138], [8.174, 0.182, 24.141], [4.594, 7.426, 19.918], [4.459, 3.663, 20.185], [3.466, 9.131, 20.102], [3.761, 10.475, 16.826], [6.931, 7.224, 23.312], [1.368, 3.49, 22.529], [5.228, 7.247, 24.531], [10.448, 3.414, 24.118], [2.118, 0.408, 20.572], [6.812, 6.786, 16.721], [0.586, 3.819, 18.9], [2.157, 8.724, 18.656], [9.357, 0.944, 16.549], [0.302, 1.716, 22.047], [9.616, 3.412, 20.294], [9.524, 9.004, 23.934], [2.186, 6.726, 20.987], [5.501, 0.455, 17.809], [9.098, 0.148, 18.516], [8.624, 1.76, 19.641], [7.99, 7.982, 24.705], [8.277, 6.107, 22.167], [9.14, 5.034, 23.692], [5.657, 1.881, 22.705], [5.936, 3.713, 18.722], [2.68, 2.041, 23.056], [4.86, 5.321, 22.284], [1.398, 6.713, 16.37], [2.296, 4.947, 23.535], [2.945, 10.423, 24.298], [8.449, 8.938, 22.223], [6.352, 3.803, 22.55], [8.58, 2.435, 15.358], [3.194, 9.23, 22.046], [1.978, 3.647, 20.584], [10.223, 6.694, 24.178], [4.139, 8.861, 23.768], [6.312, 7.186, 18.63], [6.522, 2.421, 15.099], [4.597, 3.581, 24.613], [5.458, 10.442, 24.258], [7.985, 3.221, 23.597], [9.609, 2.607, 17.937], [8.165, 1.179, 21.594], [8.617, 5.3, 20.249], [4.959, 5.53, 18.361], [9.351, 1.726, 23.475], [7.885, 7.228, 19.776], [0.172, 0.276, 24.085], [6.775, 0.69, 16.217], [5.164, 5.72, 15.991], [6.794, 0.041, 22.632], [3.56, 5.59, 20.057], [1.975, 1.406, 14.022], [2.843, 7.274, 23.994], [1.653, 0.145, 22.565], [6.181, 3.856, 16.491], [1.26, 6.752, 22.786], [5.765, 8.695, 22.365], [6.098, 9.091, 18.088], [0.042, 5.117, 22.124], [0.802, 8.72, 22.901], [4.401, 2.301, 18.006], [0.324, 10.492, 13.337], [2.602, 2.109, 16.191], [10.154, 5.631, 19.008], [1.844, 2.203, 18.406], [8.866, 4.929, 16.373], [6.036, 5.741, 14.29], [2.316, 5.248, 18.472], [6.797, 8.795, 15.127], [4.074, 10.229, 12.132], [2.405, 8.737, 16.478], [4.211, 7.7, 12.468], [9.995, 8.615, 19.875], [6.829, 1.837, 18.829], [4.504, 1.934, 15.059], [6.102, 2.666, 13.161], [3.311, 4.708, 16.032], [5.9, 5.065, 12.009], [3.929, 1.841, 12.691], [4.169, 7.532, 16.074], [1.977, 6.221, 12.177]]}, "structure_after_r2SCAN": {"cell_angstrom": [10.5, 10.5, 30.0], "elements": "O O O Si O O Si Si O O O O O O Si O O Si Si O O O Si O O Si Si Si Si O O O Si Si O O O O O O O O O Si O Si O O O O O O Si Si Si O Si O Si O Si O O Si O Si Si O O O O O O O Hf Hf O O O Hf O O O Hf O Hf Hf O O O O Hf O Hf O O Hf O Hf O Hf O O Hf O Hf O O O O O O Hf O O O O Hf Hf Hf O O O O O Hf O Hf O O O Hf Hf Hf O O Hf O Hf O O O O O Th Th O O Ba O O Ba O Th O Ba O O O O Ba Th O O", "tags": "01010100010011000111100111110000001010000111001100110011100000001111001121211112211112222111111121111222212212222111221122211112121121122122112111111111111111111111", "positions_angstrom": [[1.491, 1.993, 8.917], [2.222, 4.273, 10.255], [9.067, 2.102, 5.411], [5.046, 8.908, 11.693], [9.126, 8.83, 7.569], [4.589, -0.448, 19.327], [10.117, 4.784, 8.293], [3.852, 3.66, 6.58], [1.049, 8.034, 7.636], [5.202, 8.525, 10.131], [8.272, 7.332, 5.569], [5.706, 0.946, 8.138], [7.223, 2.115, 9.95], [0.297, 10.116, 9.122], [5.2, 6.271, 7.195], [8.322, 10.027, 5.374], [3.523, 3.583, 8.14], [0.633, 0.999, 9.898], [2.132, 4.609, 16.481], [1.848, 8.559, 13.092], [7.636, 7.785, 10.801], [2.605, 4.09, 5.668], [10.39, 8.672, 8.571], [1.248, 0.69, 11.343], [9.349, 6.074, 11.896], [8.437, 1.982, 11.043], [7.821, 9.531, 11.33], [9.782, 4.553, 11.451], [1.323, 4.971, 6.042], [8.034, 4.657, 5.765], [4.728, 7.453, 6.189], [4.507, 6.543, 8.642], [7.152, 0.854, 8.889], [3.943, 8.838, 6.485], [2.729, 7.85, 10.4], [4.949, 4.838, 6.49], [9.98, 4.692, 9.867], [9.481, 3.463, 7.589], [6.614, 1.457, 5.692], [8.233, 0.871, 7.67], [0.058, 4.29, 5.303], [7.483, 10.077, 9.815], [1.032, 3.396, 16.37], [3.94, 7.942, 9.307], [1.112, 4.947, 7.671], [1.286, 8.006, 6.023], [9.758, 1.833, 10.144], [3.824, 2.222, 10.315], [4.82, 10.1, 6.058], [6.773, 6.34, 7.456], [0.593, 4.086, 12.256], [10.158, 7.603, 9.783], [9.26, 3.594, 5.972], [5.319, 1.043, 6.548], [2.751, 2.964, 9.401], [3.342, 3.925, 12.609], [2.116, 4.59, 11.847], [9.29, 6.03, 7.654], [9.034, 8.709, 5.944], [0.013, 8.662, 5.295], [8.076, 6.075, 6.572], [2.578, 8.879, 5.634], [1.52, 6.485, 5.546], [8.101, 0.973, 6.047], [6.491, 9.36, 12.336], [2.697, 7.64, 12.052], [9.177, 7.464, 11.052], [9.356, 8.908, 11.877], [3.565, 8.89, 8.064], [4.25, 2.17, 6.152], [8.58, 3.477, 11.764], [8.339, 0.631, 11.966], [6.763, 4.531, 23.552], [7.714, 3.969, 18.131], [4.051, 4.768, 23.652], [3.285, 1.284, 19.42], [0.834, -0.096, 15.716], [9.234, 9.348, 14.713], [7.058, 3.166, 20.338], [4.167, 0.865, 23.691], [8.075, -0.584, 23.694], [4.537, 6.739, 19.496], [4.531, 2.888, 19.876], [3.419, 8.45, 19.652], [3.827, 9.773, 16.426], [6.832, 6.458, 22.865], [1.269, 2.724, 22.082], [5.129, 6.481, 24.084], [10.349, 2.648, 23.671], [2.134, -0.3, 20.159], [6.908, 6.019, 16.417], [0.644, 3.093, 18.513], [2.139, 8.068, 18.18], [9.266, 0.221, 16.227], [0.204, 0.934, 21.578], [9.685, 2.658, 19.89], [9.425, 8.238, 23.487], [2.138, 5.934, 20.57], [5.57, -0.23, 17.417], [9.171, -0.624, 18.185], [8.701, 0.991, 19.286], [7.891, 7.216, 24.258], [8.178, 5.341, 21.72], [9.041, 4.268, 23.245], [5.558, 1.114, 22.258], [6.017, 2.968, 18.382], [2.581, 1.274, 22.609], [4.761, 4.555, 21.837], [1.494, 6.001, 15.991], [2.197, 4.18, 23.088], [2.846, 9.657, 23.851], [8.35, 8.172, 21.776], [6.253, 3.036, 22.103], [8.729, 1.688, 14.866], [3.085, 8.446, 21.596], [2.008, 2.921, 20.196], [10.124, 5.928, 23.731], [4.04, 8.095, 23.321], [6.278, 6.539, 18.247], [6.626, 1.746, 14.659], [4.498, 2.815, 24.166], [5.359, 9.676, 23.811], [7.886, 2.455, 23.15], [9.68, 1.843, 17.534], [8.085, 0.437, 21.191], [8.649, 4.52, 19.833], [5.084, 4.778, 18.069], [9.252, 0.96, 23.028], [7.894, 6.413, 19.296], [0.073, -0.49, 23.638], [6.958, 0.046, 15.924], [5.289, 5.042, 15.581], [6.695, -0.725, 22.185], [3.61, 4.858, 19.725], [1.979, 1.354, 13.812], [2.744, 6.508, 23.547], [1.554, -0.622, 22.118], [6.294, 3.174, 15.99], [1.161, 5.985, 22.34], [5.666, 7.929, 21.918], [6.162, 8.415, 17.674], [-0.063, 4.359, 21.667], [0.703, 7.954, 22.454], [4.474, 1.607, 17.655], [0.313, 10.356, 13.337], [2.712, 1.461, 15.925], [10.221, 4.91, 18.617], [1.896, 1.459, 18.068], [8.988, 4.189, 15.991], [6.076, 5.435, 13.886], [2.406, 4.516, 18.111], [6.883, 8.036, 14.804], [3.997, 10.056, 11.883], [2.484, 8.034, 15.977], [4.334, 7.611, 12.451], [10.09, 7.746, 19.352], [6.904, 1.075, 18.478], [4.656, 1.184, 14.679], [6.104, 2.387, 12.841], [3.435, 4.021, 15.701], [5.844, 4.723, 11.597], [3.869, 1.655, 12.484], [4.277, 6.816, 15.855], [2.086, 6.162, 12.191]]}, "run_times": ["melt and quench of 2 cells with the learned potential PET-MAD, 64 runs (164 atoms): 2,105 to 6,146 s each on 4 vCPUs (AMD EPYC, Intel Xeon).", "r²SCAN relaxation, 128 runs (164 atoms): 163 to 2,644 s each on 16 vCPUs (AMD EPYC, Intel Xeon).", "HSE06 single point, 4 runs (164 atoms): 470 to 730 s each on 16 vCPUs (AMD EPYC, Intel Xeon)."]}